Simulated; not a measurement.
{"formula": "C7H10F6O3", "space_group": "P2_1", "property": "band gap", "method": {"name": "HSE06, without phonons or spin–orbit coupling, but for the values that name the coupling", "program": "dft", "known_error": "In our tests on crystals of molecules or rare-gas atoms, HSE06's gap was 2 to 4.6 eV narrower than our G₀W₀'s and 3.8 narrower than one measured band gap, though 0.3 above one edge of absorption."}, "notes": ["Coordinates of k are in the reciprocal axes of the conventional cell."], "structure": {"cell": {"a": 4.65, "b": 9.581, "c": 10.66, "beta": 99.55}, "sites": [["C", "2a", 0.0274, 0, 0.2407], ["C", "2a", 0.0808, 0.5904, 0.8748], ["C", "2a", 0.127, 0.8562, 0.2048], ["C", "2a", 0.2007, 0.7276, 0.833], ["C", "2a", 0.2672, 0.7767, 0.3222], ["C", "2a", 0.3224, 0.6238, 0.2953], ["C", "2a", 0.4909, 0.5542, 0.4136], ["H", "2a", 0.0982, 0.1159, 0.0739], ["H", "2a", 0.1471, 0.4872, 0.7029], ["H", "2a", 0.1166, 0.5671, 0.2718], ["H", "2a", 0.1292, 0.7824, 0.3957], ["H", "2a", 0.2078, 0.0534, 0.3001], ["H", "2a", 0.2262, 0.3415, 0.9194], ["H", "2a", 0.2845, 0.8683, 0.1398], ["H", "2a", 0.3412, 0.5567, 0.0416], ["H", "2a", 0.3661, 0.1724, 0.8061], ["H", "2a", 0.4735, 0.8278, 0.3605], ["O", "2a", 0.1158, 0.2762, 0.859], ["O", "2a", 0.3085, 0.5193, 0.9543], ["O", "2a", 0.4782, 0.6023, 0.1941], ["F", "2a", 0.0035, 0.3018, 0.2426], ["F", "2a", 0.2408, 0.111, 0.5537], ["F", "2a", 0.3041, 0.8088, 0.9341], ["F", "2a", 0.3543, 0.5685, 0.515], ["F", "2a", 0.4233, 0.7064, 0.7696], ["F", "2a", 0.4709, 0.9176, 0.6034]], "relaxed_in": "r²SCAN+rVV10", "starting_structure": "a measured one from the Crystallography Open Database"}, "values": {"band_gap_eV": 7.91, "gap_type": "indirect", "valence_top_at": "zone-boundary point k = (0.5, 0, 0)", "conduction_bottom_at": "Γ", "least_direct_gap_eV": 8.21, "least_direct_gap_at": "Γ", "band_gap_with_spin_orbit_eV": 7.91}, "ground_state": {"method": "r²SCAN+rVV10", "program": "dft", "energy_above_hull_meV_per_atom": 218, "band_gap_eV": 6.63, "magnetic_order": "none"}, "notes_on_the_results": {"notes": ["Spin–orbit coupling doesn't change the gap in r²SCAN on this structure, and so is taken not to change HSE06's.", "The remaining notes are on the crystal's structure and ground state.", "Its volume ends 9% smaller than in the measured structure from which it began. The calculation leaves out thermal and zero-point expansion."]}, "run_times": {"this_property": ["HSE06 single point with band energies (52 atoms, 12 k-points, bands at 6 k-points): 35 s on 16 vCPUs (AMD EPYC).", "r²SCAN single point (52 atoms, 20 k-points): 21 s on 4 vCPUs (AMD EPYC).", "r²SCAN single point (52 atoms, 84 k-points): 21 s on 16 vCPUs (AMD EPYC).", "r²SCAN single point with band energies, 2 runs (52 atoms, 20 k-points): 23 s (bands at 62 k-points) and 26 s (bands at 26 k-points) on 16 vCPUs.", "r²SCAN+SOC single point with band energies (52 atoms, 20 k-points, with a search for the band edges over many further k-points): 2.0 min on 16 vCPUs (AMD EPYC).", "Together these used 62 vCPU-minutes.", "Of these, the runs added for a study of the band edges with spin–orbit coupling (methods run: r²SCAN, r²SCAN+SOC) used 53 vCPU-minutes.", "A calculation may also rest on runs that weren't added for it."]}}